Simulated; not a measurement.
{"material": "amorphous Zr₁O₁.₄₅N₀.₃₆ on 4H-SiC", "family": "amorphous insulators on GaN and silicon carbide", "design": {"channel": "4H-SiC", "host": "Zr", "guest": null, "share": 0.5, "nitrogen": 0.2}, "what": "one periodic stack of amorphous Zr₁O₁.₄₅N₀.₃₆ and 4H-SiC(0001), with two interfaces", "formula": "Zr34C120H24N14O59Si120", "method": "Quenched from the melt with the learned potential PET-MAD, and partly relaxed in r²SCAN with the channel's inner planes held. The barriers use this stack's line-up, HSE06 edges for the channel, and dielectric-dependent PBE0 edges for the vibrating glass. The channel is two mirrored halves, whose backs are capped with hydrogen and face each other across a gap.", "check_against_measurements": {"summary": "Barriers for holes were compared with 18 photoemission values from three groups, mostly of simple oxides on GaN. A change of insulator within one group's values was 0.63 eV off, against 1.03 eV for predicting no change, but among the metal oxides alone it was hardly better than predicting no change. Barriers for electrons failed the same check (1.6 eV off, no better than no change), and oxynitrides, the interface's own dipole and the other properties are unchecked.", "properties": {"barrier for holes": {"bar": "missed, with an error in a change of 0.63 eV, where 0.5 was allowed and predicting no change gives 1.03", "least_change_taken_as_resolved": "0.65 eV"}}, "failed": {"barrier for electrons": "an error in a change of 1.63 eV, against a bar of 0.50 and 1.60 for predicting no change"}}, "known_limit": "Against 12 measured cases on GaN and SiC, ten of this method's conduction edges were within about 0.8 eV, as often high as low. MgO's was about 3 eV too low, and that of an oxide of Al and Ti 1.5 eV too high. So a change in the barrier for electrons between insulators was no better than predicting none.", "caveats": ["By our own rule, a cell is partly crystallised if its cations' strongest Bragg peak is over half a perfect crystal's. Glassy ones have 0.15 to 0.4 of it, and some lie between.", "The hybrid's gaps of these glasses can miss those of real films by about 2 eV either way. Silica's is 9.9 eV against a measured 8.9 (Afanas'ev and Stesmans, 2000), and MgO's barriers on GaN are 2.3 eV for holes and 0.1 for electrons, against a measured 1.2 and 2.8 (Supardan and colleagues, 2019)."], "quench_ps": 13.8, "partly_crystallised": false, "strongest_bragg_peak_of_the_cations": 0.355, "barriers_ev": {"electrons": -0.236, "holes": 1.238}, "r2scan_gap_at_one_k_point_ev": 2.075, "largest_force_left_ev_angstrom": 0.059, "structure_from_learned_potential": {"lattice_angstrom": [[9.228, 5.328, 0.0], [-9.228, 5.328, 0.0], [0.0, 0.0, 44.086]], "sites_fractional": [["Si", 0.9959, 0.5049, 0.6229], ["Si", 0.1682, 0.8413, 0.6232], ["Si", 0.9962, 0.0028, 0.6221], ["Si", 0.1605, 0.3349, 0.622], ["Si", 0.3316, 0.6726, 0.6209], ["Si", 0.33, 0.1701, 0.6212], ["Si", 0.4965, 0.5034, 0.6215], ["Si", 0.6619, 0.8328, 0.6217], ["Si", 0.499, 0.005, 0.6203], ["Si", 0.6663, 0.3368, 0.6209], ["Si", 0.8308, 0.6692, 0.622], ["Si", 0.8309, 0.1704, 0.6211], ["C", 0.1637, 0.6714, 0.6086], ["C", 0.3311, 0.0036, 0.6069], ["C", 0.162, 0.1686, 0.6074], ["C", 0.329, 0.5023, 0.6078], ["C", 0.4992, 0.8365, 0.6068], ["C", 0.4987, 0.3366, 0.608], ["C", 0.6652, 0.6688, 0.6073], ["C", 0.8297, 0.0013, 0.6082], ["C", 0.6664, 0.1711, 0.6066], ["C", 0.8313, 0.5041, 0.6073], ["C", 0.999, 0.8366, 0.6087], ["C", 0.9966, 0.3381, 0.6076], ["Si", 0.1659, 0.6676, 0.565], ["Si", 0.3325, 0.0002, 0.5644], ["Si", 0.1655, 0.1667, 0.5646], ["Si", 0.3324, 0.5002, 0.5647], ["Si", 0.5001, 0.8336, 0.5643], ["Si", 0.4999, 0.3338, 0.5647], ["Si", 0.6665, 0.6669, 0.5645], ["Si", 0.8327, 0.0001, 0.5647], ["Si", 0.6669, 0.1677, 0.5642], ["Si", 0.8331, 0.5007, 0.5645], ["Si", 0.0002, 0.834, 0.565], ["Si", 0.9994, 0.3345, 0.5647], ["C", 0.1667, 0.5, 0.5503], ["C", 0.3333, 0.8333, 0.5503], ["C", 0.1667, 1.0, 0.5503], ["C", 0.3333, 0.3333, 0.5503], ["C", 0.5, 0.6667, 0.5503], ["C", 0.5, 0.1667, 0.5503], ["C", 0.6667, 0.5, 0.5503], ["C", 0.8333, 0.8333, 0.5503], ["C", 0.6667, 1.0, 0.5503], ["C", 0.8333, 0.3333, 0.5503], ["C", 0.0, 0.6667, 0.5503], ["C", 0.0, 0.1667, 0.5503], ["Si", 0.1667, 0.5, 0.5074], ["Si", 0.3333, 0.8333, 0.5074], ["Si", 0.1667, 1.0, 0.5074], ["Si", 0.3333, 0.3333, 0.5074], ["Si", 0.5, 0.6667, 0.5074], ["Si", 0.5, 0.1667, 0.5074], ["Si", 0.6667, 0.5, 0.5074], ["Si", 0.8333, 0.8333, 0.5074], ["Si", 0.6667, 1.0, 0.5074], ["Si", 0.8333, 0.3333, 0.5074], ["Si", 0.0, 0.6667, 0.5074], ["Si", 0.0, 0.1667, 0.5074], ["C", 0.1667, 0.6667, 0.4931], ["C", 0.3333, 0.0, 0.4931], ["C", 0.1667, 0.1667, 0.4931], ["C", 0.3333, 0.5, 0.4931], ["C", 0.5, 0.8333, 0.4931], ["C", 0.5, 0.3333, 0.4931], ["C", 0.6667, 0.6667, 0.4931], ["C", 0.8333, 0.0, 0.4931], ["C", 0.6667, 0.1667, 0.4931], ["C", 0.8333, 0.5, 0.4931], ["C", 0.0, 0.8333, 0.4931], ["C", 0.0, 0.3333, 0.4931], ["Si", 0.1667, 0.6667, 0.4503], ["Si", 0.3333, 0.0, 0.4503], ["Si", 0.1667, 0.1667, 0.4503], ["Si", 0.3333, 0.5, 0.4503], ["Si", 0.5, 0.8333, 0.4503], ["Si", 0.5, 0.3333, 0.4503], ["Si", 0.6667, 0.6667, 0.4503], ["Si", 0.8333, 0.0, 0.4503], ["Si", 0.6667, 0.1667, 0.4503], ["Si", 0.8333, 0.5, 0.4503], ["Si", 0.0, 0.8333, 0.4503], ["Si", 0.0, 0.3333, 0.4503], ["C", 1.0, 0.5, 0.4361], ["C", 0.1667, 0.8333, 0.4361], ["C", 0.0, 0.0, 0.4361], ["C", 0.1667, 0.3333, 0.4361], ["C", 0.3333, 0.6667, 0.4361], ["C", 0.3333, 0.1667, 0.4361], ["C", 0.5, 0.5, 0.4361], ["C", 0.6667, 0.8333, 0.4361], ["C", 0.5, 1.0, 0.4361], ["C", 0.6667, 0.3333, 0.4361], ["C", 0.8333, 0.6667, 0.4361], ["C", 0.8333, 0.1667, 0.4361], ["Si", 1.0, 0.5, 0.3932], ["Si", 0.1667, 0.8333, 0.3932], ["Si", 0.0, 0.0, 0.3932], ["Si", 0.1667, 0.3333, 0.3932], ["Si", 0.3333, 0.6667, 0.3932], ["Si", 0.3333, 0.1667, 0.3932], ["Si", 0.5, 0.5, 0.3932], ["Si", 0.6667, 0.8333, 0.3932], ["Si", 0.5, 1.0, 0.3932], ["Si", 0.6667, 0.3333, 0.3932], ["Si", 0.8333, 0.6667, 0.3932], ["Si", 0.8333, 0.1667, 0.3932], ["C", 0.1667, 0.6667, 0.3789], ["C", 0.3333, 0.0, 0.3789], ["C", 0.1667, 0.1667, 0.3789], ["C", 0.3333, 0.5, 0.3789], ["C", 0.5, 0.8333, 0.3789], ["C", 0.5, 0.3333, 0.3789], ["C", 0.6667, 0.6667, 0.3789], ["C", 0.8333, 0.0, 0.3789], ["C", 0.6667, 0.1667, 0.3789], ["C", 0.8333, 0.5, 0.3789], ["C", 0.0, 0.8333, 0.3789], ["C", 0.0, 0.3333, 0.3789], ["H", 0.1667, 0.6667, 0.3546], ["H", 0.3333, 0.0, 0.3546], ["H", 0.1667, 0.1667, 0.3546], ["H", 0.3333, 0.5, 0.3546], ["H", 0.5, 0.8333, 0.3546], ["H", 0.5, 0.3333, 0.3546], ["H", 0.6667, 0.6667, 0.3546], ["H", 0.8333, 0.0, 0.3546], ["H", 0.6667, 0.1667, 0.3546], ["H", 0.8333, 0.5, 0.3546], ["H", 0.0, 0.8333, 0.3546], ["H", 0.0, 0.3333, 0.3546], ["Si", 0.0078, 0.5049, 0.9977], ["Si", 0.173, 0.8334, 0.0009], ["Si", 0.0042, 0.0038, 0.0007], ["Si", 0.1718, 0.3347, 0.9978], ["Si", 0.3412, 0.6696, 0.0004], ["Si", 0.3336, 0.1634, 0.001], ["Si", 0.5028, 0.4988, 0.9989], ["Si", 0.6706, 0.8369, 0.9988], ["Si", 0.5043, 0.0043, 0.9999], ["Si", 0.6749, 0.3409, 0.0001], ["Si", 0.8375, 0.6724, 0.999], ["Si", 0.8374, 0.1714, 0.9987], ["C", 0.1718, 0.6673, 0.0142], ["C", 0.3366, 0.9998, 0.0148], ["C", 0.17, 0.1697, 0.0146], ["C", 0.3373, 0.5005, 0.0135], ["C", 0.5054, 0.8377, 0.0139], ["C", 0.5033, 0.3331, 0.0137], ["C", 0.669, 0.6681, 0.013], ["C", 0.8361, 0.0038, 0.0134], ["C", 0.6717, 0.1714, 0.0138], ["C", 0.841, 0.5069, 0.0133], ["C", 0.0045, 0.8353, 0.0139], ["C", 0.0048, 0.3366, 0.0126], ["Si", 0.1671, 0.6662, 0.057], ["Si", 0.3338, 0.9998, 0.0574], ["Si", 0.1671, 0.1676, 0.0571], ["Si", 0.3338, 0.4997, 0.0566], ["Si", 0.5011, 0.8341, 0.0569], ["Si", 0.5006, 0.3334, 0.0569], ["Si", 0.6668, 0.6667, 0.0565], ["Si", 0.8335, 0.001, 0.0567], ["Si", 0.6677, 0.1676, 0.0569], ["Si", 0.835, 0.5015, 0.0566], ["Si", 0.0005, 0.8333, 0.057], ["Si", 0.0009, 0.334, 0.0562], ["C", 0.1667, 0.5, 0.0713], ["C", 0.3333, 0.8333, 0.0713], ["C", 0.1667, 1.0, 0.0713], ["C", 0.3333, 0.3333, 0.0713], ["C", 0.5, 0.6667, 0.0713], ["C", 0.5, 0.1667, 0.0713], ["C", 0.6667, 0.5, 0.0713], ["C", 0.8333, 0.8333, 0.0713], ["C", 0.6667, 1.0, 0.0713], ["C", 0.8333, 0.3333, 0.0713], ["C", 0.0, 0.6667, 0.0713], ["C", 0.0, 0.1667, 0.0713], ["Si", 0.1667, 0.5, 0.1142], ["Si", 0.3333, 0.8333, 0.1142], ["Si", 0.1667, 1.0, 0.1142], ["Si", 0.3333, 0.3333, 0.1142], ["Si", 0.5, 0.6667, 0.1142], ["Si", 0.5, 0.1667, 0.1142], ["Si", 0.6667, 0.5, 0.1142], ["Si", 0.8333, 0.8333, 0.1142], ["Si", 0.6667, 1.0, 0.1142], ["Si", 0.8333, 0.3333, 0.1142], ["Si", 0.0, 0.6667, 0.1142], ["Si", 0.0, 0.1667, 0.1142], ["C", 0.1667, 0.6667, 0.1285], ["C", 0.3333, 0.0, 0.1285], ["C", 0.1667, 0.1667, 0.1285], ["C", 0.3333, 0.5, 0.1285], ["C", 0.5, 0.8333, 0.1285], ["C", 0.5, 0.3333, 0.1285], ["C", 0.6667, 0.6667, 0.1285], ["C", 0.8333, 0.0, 0.1285], ["C", 0.6667, 0.1667, 0.1285], ["C", 0.8333, 0.5, 0.1285], ["C", 0.0, 0.8333, 0.1285], ["C", 0.0, 0.3333, 0.1285], ["Si", 0.1667, 0.6667, 0.1713], ["Si", 0.3333, 0.0, 0.1713], ["Si", 0.1667, 0.1667, 0.1713], ["Si", 0.3333, 0.5, 0.1713], ["Si", 0.5, 0.8333, 0.1713], ["Si", 0.5, 0.3333, 0.1713], ["Si", 0.6667, 0.6667, 0.1713], ["Si", 0.8333, 0.0, 0.1713], ["Si", 0.6667, 0.1667, 0.1713], ["Si", 0.8333, 0.5, 0.1713], ["Si", 0.0, 0.8333, 0.1713], ["Si", 0.0, 0.3333, 0.1713], ["C", 1.0, 0.5, 0.1855], ["C", 0.1667, 0.8333, 0.1855], ["C", 0.0, 0.0, 0.1855], ["C", 0.1667, 0.3333, 0.1855], ["C", 0.3333, 0.6667, 0.1855], ["C", 0.3333, 0.1667, 0.1855], ["C", 0.5, 0.5, 0.1855], ["C", 0.6667, 0.8333, 0.1855], ["C", 0.5, 1.0, 0.1855], ["C", 0.6667, 0.3333, 0.1855], ["C", 0.8333, 0.6667, 0.1855], ["C", 0.8333, 0.1667, 0.1855], ["Si", 1.0, 0.5, 0.2284], ["Si", 0.1667, 0.8333, 0.2284], ["Si", 0.0, 0.0, 0.2284], ["Si", 0.1667, 0.3333, 0.2284], ["Si", 0.3333, 0.6667, 0.2284], ["Si", 0.3333, 0.1667, 0.2284], ["Si", 0.5, 0.5, 0.2284], ["Si", 0.6667, 0.8333, 0.2284], ["Si", 0.5, 1.0, 0.2284], ["Si", 0.6667, 0.3333, 0.2284], ["Si", 0.8333, 0.6667, 0.2284], ["Si", 0.8333, 0.1667, 0.2284], ["C", 0.1667, 0.6667, 0.2428], ["C", 0.3333, 0.0, 0.2428], ["C", 0.1667, 0.1667, 0.2428], ["C", 0.3333, 0.5, 0.2428], ["C", 0.5, 0.8333, 0.2428], ["C", 0.5, 0.3333, 0.2428], ["C", 0.6667, 0.6667, 0.2428], ["C", 0.8333, 0.0, 0.2428], ["C", 0.6667, 0.1667, 0.2428], ["C", 0.8333, 0.5, 0.2428], ["C", 0.0, 0.8333, 0.2428], ["C", 0.0, 0.3333, 0.2428], ["H", 0.1667, 0.6667, 0.267], ["H", 0.3333, 0.0, 0.267], ["H", 0.1667, 0.1667, 0.267], ["H", 0.3333, 0.5, 0.267], ["H", 0.5, 0.8333, 0.267], ["H", 0.5, 0.3333, 0.267], ["H", 0.6667, 0.6667, 0.267], ["H", 0.8333, 0.0, 0.267], ["H", 0.6667, 0.1667, 0.267], ["H", 0.8333, 0.5, 0.267], ["H", 0.0, 0.8333, 0.267], ["H", 0.0, 0.3333, 0.267], ["O", 0.9787, 0.8596, 0.7891], ["O", 0.3181, 0.8024, 0.8937], ["O", 0.8424, 0.0301, 0.7126], ["Zr", 0.8167, 0.8452, 0.6924], ["O", 0.6572, 0.04, 0.9029], ["O", 0.7675, 0.6385, 0.7167], ["O", 0.1831, 0.8622, 0.6612], ["O", 0.1826, 0.8314, 0.963], ["O", 0.6798, 0.3405, 0.6589], ["O", 0.0415, 0.7066, 0.9111], ["Zr", 0.4232, 0.2007, 0.8742], ["Zr", 0.828, 0.5065, 0.6888], ["O", 0.8569, 0.3022, 0.7108], ["N", 0.7919, 0.0477, 0.7857], ["Zr", 0.2168, 0.4024, 0.8678], ["O", 0.0605, 0.232, 0.8944], ["Zr", 0.8076, 0.8787, 0.8101], ["Zr", 0.1783, 0.0452, 0.69], ["O", 0.3153, 0.1677, 0.6577], ["O", 0.5014, 0.0702, 0.8529], ["O", 0.1511, 0.1896, 0.7147], ["O", 0.7517, 0.2989, 0.808], ["Zr", 0.6036, 0.5674, 0.7492], ["O", 0.5906, 0.8859, 0.8318], ["Zr", 0.0011, 0.2416, 0.6941], ["Zr", 0.6572, 0.9382, 0.7496], ["N", 0.5542, 0.3845, 0.8411], ["O", 0.7337, 0.6833, 0.8344], ["N", 0.2402, 0.0943, 0.9038], ["Zr", 0.5213, 0.8955, 0.8764], ["N", 0.0196, 0.515, 0.9577], ["O", 0.6244, 0.7661, 0.7181], ["Zr", 0.3578, 0.2695, 0.8086], ["O", 0.8366, 0.1842, 0.9606], ["O", 0.3196, 0.1485, 0.9638], ["Zr", 0.9922, 0.2372, 0.8038], ["O", 0.0003, 0.3983, 0.7718], ["N", 0.779, 0.5414, 0.7736], ["Zr", 0.4612, 0.1724, 0.7472], ["O", 0.1449, 0.7602, 0.7656], ["Zr", 0.7472, 0.7789, 0.9255], ["O", 0.9674, 0.567, 0.7271], ["Zr", 0.8083, 0.3657, 0.7575], ["O", 0.5386, 0.2554, 0.9118], ["Zr", 0.8443, 0.5232, 0.9305], ["O", 0.5982, 0.7556, 0.8911], ["Zr", 0.9506, 0.733, 0.751], ["O", 0.634, 0.1546, 0.7617], ["O", 0.1401, 0.4213, 0.7197], ["Zr", 0.4604, 0.6407, 0.6874], ["O", 0.1642, 0.5109, 0.9031], ["O", 0.4049, 0.574, 0.8432], ["Zr", 0.2094, 0.6777, 0.9343], ["O", 0.4961, 0.4793, 0.9616], ["O", 0.8289, 0.1721, 0.6589], ["Zr", 0.5782, 0.5698, 0.8681], ["O", 0.6565, 0.8155, 0.6595], ["O", 0.98, 0.5116, 0.66], ["N", 0.5054, 0.0145, 0.6584], ["O", 0.9369, 0.5741, 0.8476], ["Zr", 0.2555, 0.3481, 0.747], ["Zr", 0.3444, 0.314, 0.9368], ["Zr", 0.357, 0.8825, 0.6896], ["O", 0.9392, 0.0516, 0.8352], ["O", 0.8385, 0.3482, 0.9123], ["O", 0.3472, 0.6769, 0.9633], ["O", 0.8292, 0.6681, 0.66], ["O", 0.4316, 0.495, 0.7191], ["O", 0.4021, 0.4157, 0.8945], ["Zr", 0.1955, 0.8917, 0.8043], ["O", 0.5586, 0.9931, 0.7148], ["Zr", 0.4007, 0.7078, 0.8087], ["O", 0.6429, 0.3285, 0.7187], ["Zr", 0.0653, 0.0573, 0.8731], ["N", 0.251, 0.2282, 0.8495], ["O", 0.6778, 0.8383, 0.9619], ["Zr", 0.6625, 0.164, 0.6869], ["N", 0.2584, 0.7593, 0.8266], ["O", 0.4916, 0.5164, 0.6582], ["O", 0.0074, 0.9999, 0.964], ["O", 0.9862, 0.9961, 0.6603], ["Zr", 0.1185, 0.724, 0.8655], ["Zr", 0.6483, 0.1718, 0.9339], ["O", 0.6954, 0.3581, 0.9626], ["O", 0.647, 0.7464, 0.7756], ["Zr", 0.7605, 0.4926, 0.8218], ["Zr", 0.0144, 0.3261, 0.9312], ["O", 0.719, 0.5883, 0.9039], ["O", 0.1392, 0.3247, 0.6587], ["N", 0.9366, 0.9061, 0.9055], ["N", 0.1765, 0.3285, 0.9583], ["O", 0.1167, 0.8966, 0.8476], ["O", 0.3274, 0.7093, 0.7155], ["N", 0.3228, 0.0277, 0.7166], ["O", 0.0006, 0.8757, 0.7152], ["N", 0.451, 0.3552, 0.7642], ["Zr", 0.5896, 0.075, 0.8085], ["Zr", 0.1676, 0.5901, 0.7456], ["O", 0.3078, 0.562, 0.7726], ["O", 0.4835, 0.8861, 0.7788], ["O", 0.0798, 0.3849, 0.8365], ["O", 0.5119, 0.0212, 0.963], ["O", 0.3403, 0.6917, 0.6582], ["Zr", 0.1079, 0.9411, 0.9342], ["N", 0.1665, 0.2401, 0.786], ["O", 0.838, 0.6791, 0.9607], ["N", 0.3785, 0.0886, 0.7943]]}, "structure_after_r2scan": {"lattice_angstrom": [[9.228, 5.328, 0.0], [-9.228, 5.328, 0.0], [0.0, 0.0, 44.086]], "sites_fractional": [["Si", 0.9946, 0.5009, 0.6229], ["Si", 0.1669, 0.8369, 0.6229], ["Si", 0.9943, 0.9991, 0.6223], ["Si", 0.159, 0.331, 0.6225], ["Si", 0.3305, 0.6683, 0.621], ["Si", 0.3281, 0.1659, 0.6217], ["Si", 0.4953, 0.499, 0.6215], ["Si", 0.66, 0.8284, 0.6219], ["Si", 0.4968, 0.0005, 0.6206], ["Si", 0.6645, 0.3327, 0.6209], ["Si", 0.8293, 0.6655, 0.6217], ["Si", 0.8292, 0.1662, 0.6212], ["C", 0.1627, 0.6675, 0.6086], ["C", 0.3299, 0.0005, 0.607], ["C", 0.1609, 0.1656, 0.6078], ["C", 0.3278, 0.4986, 0.608], ["C", 0.4977, 0.8328, 0.607], ["C", 0.497, 0.3326, 0.6082], ["C", 0.6637, 0.665, 0.6073], ["C", 0.8282, 0.9978, 0.6083], ["C", 0.6648, 0.1673, 0.6068], ["C", 0.8299, 0.5004, 0.6074], ["C", 0.9977, 0.8335, 0.6088], ["C", 0.9953, 0.3345, 0.6079], ["Si", 0.1658, 0.6668, 0.565], ["Si", 0.3324, 0.9998, 0.5645], ["Si", 0.1653, 0.1662, 0.5648], ["Si", 0.332, 0.4995, 0.5648], ["Si", 0.4999, 0.8331, 0.5644], ["Si", 0.4995, 0.333, 0.5648], ["Si", 0.6662, 0.6662, 0.5645], ["Si", 0.8324, 0.9994, 0.5648], ["Si", 0.6665, 0.1669, 0.5643], ["Si", 0.8328, 0.5, 0.5645], ["Si", 0.0, 0.8335, 0.565], ["Si", 0.9992, 0.3338, 0.5649], ["C", 0.1667, 0.5, 0.5503], ["C", 0.3333, 0.8333, 0.5503], ["C", 0.1667, 1.0, 0.5503], ["C", 0.3333, 0.3333, 0.5503], ["C", 0.5, 0.6667, 0.5503], ["C", 0.5, 0.1667, 0.5503], ["C", 0.6667, 0.5, 0.5503], ["C", 0.8333, 0.8333, 0.5503], ["C", 0.6667, 1.0, 0.5503], ["C", 0.8333, 0.3333, 0.5503], ["C", 0.0, 0.6667, 0.5503], ["C", 0.0, 0.1667, 0.5503], ["Si", 0.1667, 0.5, 0.5074], ["Si", 0.3333, 0.8333, 0.5074], ["Si", 0.1667, 1.0, 0.5074], ["Si", 0.3333, 0.3333, 0.5074], ["Si", 0.5, 0.6667, 0.5074], ["Si", 0.5, 0.1667, 0.5074], ["Si", 0.6667, 0.5, 0.5074], ["Si", 0.8333, 0.8333, 0.5074], ["Si", 0.6667, 1.0, 0.5074], ["Si", 0.8333, 0.3333, 0.5074], ["Si", 0.0, 0.6667, 0.5074], ["Si", 0.0, 0.1667, 0.5074], ["C", 0.1667, 0.6667, 0.4931], ["C", 0.3333, 0.0, 0.4931], ["C", 0.1667, 0.1667, 0.4931], ["C", 0.3333, 0.5, 0.4931], ["C", 0.5, 0.8333, 0.4931], ["C", 0.5, 0.3333, 0.4931], ["C", 0.6667, 0.6667, 0.4931], ["C", 0.8333, 0.0, 0.4931], ["C", 0.6667, 0.1667, 0.4931], ["C", 0.8333, 0.5, 0.4931], ["C", 0.0, 0.8333, 0.4931], ["C", 0.0, 0.3333, 0.4931], ["Si", 0.1667, 0.6667, 0.4503], ["Si", 0.3333, 0.0, 0.4503], ["Si", 0.1667, 0.1667, 0.4503], ["Si", 0.3333, 0.5, 0.4503], ["Si", 0.5, 0.8333, 0.4503], ["Si", 0.5, 0.3333, 0.4503], ["Si", 0.6667, 0.6667, 0.4503], ["Si", 0.8333, 0.0, 0.4503], ["Si", 0.6667, 0.1667, 0.4503], ["Si", 0.8333, 0.5, 0.4503], ["Si", 0.0, 0.8333, 0.4503], ["Si", 0.0, 0.3333, 0.4503], ["C", 1.0, 0.5, 0.4361], ["C", 0.1667, 0.8333, 0.4361], ["C", 0.0, 0.0, 0.4361], ["C", 0.1667, 0.3333, 0.4361], ["C", 0.3333, 0.6667, 0.4361], ["C", 0.3333, 0.1667, 0.4361], ["C", 0.5, 0.5, 0.4361], ["C", 0.6667, 0.8333, 0.4361], ["C", 0.5, 1.0, 0.4361], ["C", 0.6667, 0.3333, 0.4361], ["C", 0.8333, 0.6667, 0.4361], ["C", 0.8333, 0.1667, 0.4361], ["Si", 1.0, 0.5, 0.3932], ["Si", 0.1667, 0.8333, 0.3932], ["Si", 0.0, 0.0, 0.3932], ["Si", 0.1667, 0.3333, 0.3932], ["Si", 0.3333, 0.6667, 0.3932], ["Si", 0.3333, 0.1667, 0.3932], ["Si", 0.5, 0.5, 0.3932], ["Si", 0.6667, 0.8333, 0.3932], ["Si", 0.5, 1.0, 0.3932], ["Si", 0.6667, 0.3333, 0.3932], ["Si", 0.8333, 0.6667, 0.3932], ["Si", 0.8333, 0.1667, 0.3932], ["C", 0.1667, 0.6667, 0.3789], ["C", 0.3333, 0.0, 0.3789], ["C", 0.1667, 0.1667, 0.3789], ["C", 0.3333, 0.5, 0.3789], ["C", 0.5, 0.8333, 0.3789], ["C", 0.5, 0.3333, 0.3789], ["C", 0.6667, 0.6667, 0.3789], ["C", 0.8333, 0.0, 0.3789], ["C", 0.6667, 0.1667, 0.3789], ["C", 0.8333, 0.5, 0.3789], ["C", 0.0, 0.8333, 0.3789], ["C", 0.0, 0.3333, 0.3789], ["H", 0.1667, 0.6667, 0.3546], ["H", 0.3333, 0.0, 0.3546], ["H", 0.1667, 0.1667, 0.3546], ["H", 0.3333, 0.5, 0.3546], ["H", 0.5, 0.8333, 0.3546], ["H", 0.5, 0.3333, 0.3546], ["H", 0.6667, 0.6667, 0.3546], ["H", 0.8333, 0.0, 0.3546], ["H", 0.6667, 0.1667, 0.3546], ["H", 0.8333, 0.5, 0.3546], ["H", 0.0, 0.8333, 0.3546], ["H", 0.0, 0.3333, 0.3546], ["Si", 0.0062, 0.5005, 0.9979], ["Si", 0.1721, 0.8307, 0.0007], ["Si", 0.0046, 0.0011, 0.0007], ["Si", 0.1708, 0.3317, 0.9984], ["Si", 0.34, 0.6675, 0.0006], ["Si", 0.3343, 0.1624, 0.0014], ["Si", 0.5019, 0.4973, 0.9993], ["Si", 0.6699, 0.8337, 0.9991], ["Si", 0.5032, 0.0011, 0.0004], ["Si", 0.6728, 0.3367, 0.0002], ["Si", 0.8362, 0.6686, 0.9991], ["Si", 0.8357, 0.167, 0.9992], ["C", 0.1707, 0.6648, 0.0143], ["C", 0.3356, 0.9976, 0.0148], ["C", 0.1698, 0.1671, 0.0149], ["C", 0.3367, 0.4991, 0.0137], ["C", 0.5048, 0.835, 0.0141], ["C", 0.5034, 0.3321, 0.014], ["C", 0.6686, 0.6657, 0.0133], ["C", 0.836, 0.0008, 0.0135], ["C", 0.6707, 0.1686, 0.0141], ["C", 0.8395, 0.5034, 0.0133], ["C", 0.0036, 0.8324, 0.0138], ["C", 0.0034, 0.3331, 0.0129], ["Si", 0.1668, 0.6658, 0.057], ["Si", 0.3335, 0.9993, 0.0574], ["Si", 0.1669, 0.1671, 0.0572], ["Si", 0.3336, 0.4994, 0.0567], ["Si", 0.5009, 0.8336, 0.0569], ["Si", 0.5006, 0.3332, 0.057], ["Si", 0.6667, 0.6662, 0.0566], ["Si", 0.8336, 0.0004, 0.0567], ["Si", 0.6675, 0.1671, 0.057], ["Si", 0.8348, 0.5009, 0.0566], ["Si", 0.0004, 0.8327, 0.0569], ["Si", 0.0007, 0.3334, 0.0564], ["C", 0.1667, 0.5, 0.0713], ["C", 0.3333, 0.8333, 0.0713], ["C", 0.1667, 1.0, 0.0713], ["C", 0.3333, 0.3333, 0.0713], ["C", 0.5, 0.6667, 0.0713], ["C", 0.5, 0.1667, 0.0713], ["C", 0.6667, 0.5, 0.0713], ["C", 0.8333, 0.8333, 0.0713], ["C", 0.6667, 1.0, 0.0713], ["C", 0.8333, 0.3333, 0.0713], ["C", 0.0, 0.6667, 0.0713], ["C", 0.0, 0.1667, 0.0713], ["Si", 0.1667, 0.5, 0.1142], ["Si", 0.3333, 0.8333, 0.1142], ["Si", 0.1667, 1.0, 0.1142], ["Si", 0.3333, 0.3333, 0.1142], ["Si", 0.5, 0.6667, 0.1142], ["Si", 0.5, 0.1667, 0.1142], ["Si", 0.6667, 0.5, 0.1142], ["Si", 0.8333, 0.8333, 0.1142], ["Si", 0.6667, 1.0, 0.1142], ["Si", 0.8333, 0.3333, 0.1142], ["Si", 0.0, 0.6667, 0.1142], ["Si", 0.0, 0.1667, 0.1142], ["C", 0.1667, 0.6667, 0.1285], ["C", 0.3333, 0.0, 0.1285], ["C", 0.1667, 0.1667, 0.1285], ["C", 0.3333, 0.5, 0.1285], ["C", 0.5, 0.8333, 0.1285], ["C", 0.5, 0.3333, 0.1285], ["C", 0.6667, 0.6667, 0.1285], ["C", 0.8333, 0.0, 0.1285], ["C", 0.6667, 0.1667, 0.1285], ["C", 0.8333, 0.5, 0.1285], ["C", 0.0, 0.8333, 0.1285], ["C", 0.0, 0.3333, 0.1285], ["Si", 0.1667, 0.6667, 0.1713], ["Si", 0.3333, 0.0, 0.1713], ["Si", 0.1667, 0.1667, 0.1713], ["Si", 0.3333, 0.5, 0.1713], ["Si", 0.5, 0.8333, 0.1713], ["Si", 0.5, 0.3333, 0.1713], ["Si", 0.6667, 0.6667, 0.1713], ["Si", 0.8333, 0.0, 0.1713], ["Si", 0.6667, 0.1667, 0.1713], ["Si", 0.8333, 0.5, 0.1713], ["Si", 0.0, 0.8333, 0.1713], ["Si", 0.0, 0.3333, 0.1713], ["C", 1.0, 0.5, 0.1855], ["C", 0.1667, 0.8333, 0.1855], ["C", 0.0, 0.0, 0.1855], ["C", 0.1667, 0.3333, 0.1855], ["C", 0.3333, 0.6667, 0.1855], ["C", 0.3333, 0.1667, 0.1855], ["C", 0.5, 0.5, 0.1855], ["C", 0.6667, 0.8333, 0.1855], ["C", 0.5, 1.0, 0.1855], ["C", 0.6667, 0.3333, 0.1855], ["C", 0.8333, 0.6667, 0.1855], ["C", 0.8333, 0.1667, 0.1855], ["Si", 1.0, 0.5, 0.2284], ["Si", 0.1667, 0.8333, 0.2284], ["Si", 0.0, 0.0, 0.2284], ["Si", 0.1667, 0.3333, 0.2284], ["Si", 0.3333, 0.6667, 0.2284], ["Si", 0.3333, 0.1667, 0.2284], ["Si", 0.5, 0.5, 0.2284], ["Si", 0.6667, 0.8333, 0.2284], ["Si", 0.5, 1.0, 0.2284], ["Si", 0.6667, 0.3333, 0.2284], ["Si", 0.8333, 0.6667, 0.2284], ["Si", 0.8333, 0.1667, 0.2284], ["C", 0.1667, 0.6667, 0.2428], ["C", 0.3333, 0.0, 0.2428], ["C", 0.1667, 0.1667, 0.2428], ["C", 0.3333, 0.5, 0.2428], ["C", 0.5, 0.8333, 0.2428], ["C", 0.5, 0.3333, 0.2428], ["C", 0.6667, 0.6667, 0.2428], ["C", 0.8333, 0.0, 0.2428], ["C", 0.6667, 0.1667, 0.2428], ["C", 0.8333, 0.5, 0.2428], ["C", 0.0, 0.8333, 0.2428], ["C", 0.0, 0.3333, 0.2428], ["H", 0.1667, 0.6667, 0.267], ["H", 0.3333, 0.0, 0.267], ["H", 0.1667, 0.1667, 0.267], ["H", 0.3333, 0.5, 0.267], ["H", 0.5, 0.8333, 0.267], ["H", 0.5, 0.3333, 0.267], ["H", 0.6667, 0.6667, 0.267], ["H", 0.8333, 0.0, 0.267], ["H", 0.6667, 0.1667, 0.267], ["H", 0.8333, 0.5, 0.267], ["H", 0.0, 0.8333, 0.267], ["H", 0.0, 0.3333, 0.267], ["O", 0.9661, 0.8393, 0.7886], ["O", 0.3071, 0.7847, 0.8937], ["O", 0.8371, 0.011, 0.7131], ["Zr", 0.809, 0.83, 0.6922], ["O", 0.6435, 0.0195, 0.9037], ["O", 0.7594, 0.6223, 0.7169], ["O", 0.1798, 0.8526, 0.661], ["O", 0.1777, 0.8219, 0.9629], ["O", 0.6767, 0.3335, 0.659], ["O", 0.032, 0.6896, 0.9112], ["Zr", 0.41, 0.1783, 0.8748], ["Zr", 0.8239, 0.5003, 0.6877], ["O", 0.8471, 0.2732, 0.7127], ["N", 0.781, 0.0279, 0.7858], ["Zr", 0.2057, 0.3831, 0.868], ["O", 0.0534, 0.2139, 0.8955], ["Zr", 0.7953, 0.8556, 0.81], ["Zr", 0.1728, 0.0289, 0.6893], ["O", 0.3131, 0.1597, 0.6583], ["O", 0.4913, 0.0502, 0.8528], ["O", 0.1435, 0.1704, 0.7148], ["O", 0.7407, 0.2766, 0.8085], ["Zr", 0.5951, 0.5469, 0.7496], ["O", 0.5803, 0.8648, 0.8321], ["Zr", 0.9947, 0.2227, 0.6938], ["Zr", 0.6469, 0.9208, 0.7493], ["N", 0.5433, 0.3651, 0.8414], ["O", 0.7217, 0.6622, 0.8344], ["N", 0.2259, 0.0655, 0.9033], ["Zr", 0.51, 0.8764, 0.8765], ["N", 0.0141, 0.504, 0.958], ["O", 0.6161, 0.749, 0.7179], ["Zr", 0.3478, 0.25, 0.8091], ["O", 0.8326, 0.1754, 0.9612], ["O", 0.3268, 0.1533, 0.9643], ["Zr", 0.981, 0.2163, 0.8038], ["O", 0.99, 0.3792, 0.7722], ["N", 0.7696, 0.5205, 0.7735], ["Zr", 0.4509, 0.1503, 0.7474], ["O", 0.1325, 0.7375, 0.766], ["Zr", 0.7293, 0.7584, 0.9259], ["O", 0.9568, 0.5461, 0.7267], ["Zr", 0.7989, 0.3432, 0.7569], ["O", 0.528, 0.2372, 0.9119], ["Zr", 0.8377, 0.5099, 0.9308], ["O", 0.5822, 0.7337, 0.8916], ["Zr", 0.942, 0.7146, 0.7505], ["O", 0.6227, 0.134, 0.7623], ["O", 0.1305, 0.4008, 0.7201], ["Zr", 0.4522, 0.623, 0.6877], ["O", 0.1576, 0.494, 0.9036], ["O", 0.3919, 0.5535, 0.8435], ["Zr", 0.2032, 0.6647, 0.9345], ["O", 0.4943, 0.4799, 0.9618], ["O", 0.8251, 0.1652, 0.659], ["Zr", 0.5686, 0.5511, 0.868], ["O", 0.6529, 0.8079, 0.6595], ["O", 0.9771, 0.5053, 0.6601], ["N", 0.5001, 0.0051, 0.6588], ["O", 0.9233, 0.5534, 0.8483], ["Zr", 0.2462, 0.3285, 0.747], ["Zr", 0.3436, 0.3119, 0.9379], ["Zr", 0.3522, 0.8671, 0.6894], ["O", 0.9251, 0.0283, 0.8353], ["O", 0.8328, 0.3345, 0.9131], ["O", 0.3436, 0.672, 0.9635], ["O", 0.8266, 0.6619, 0.6598], ["O", 0.4231, 0.4773, 0.7195], ["O", 0.3918, 0.3952, 0.8941], ["Zr", 0.1835, 0.8718, 0.8042], ["O", 0.552, 0.9802, 0.7146], ["Zr", 0.3901, 0.6875, 0.8088], ["O", 0.6353, 0.3101, 0.7189], ["Zr", 0.0514, 0.0371, 0.8732], ["N", 0.2398, 0.2067, 0.85], ["O", 0.6751, 0.8314, 0.9622], ["Zr", 0.6566, 0.1545, 0.6868], ["N", 0.2475, 0.7398, 0.8266], ["O", 0.4911, 0.5067, 0.6584], ["O", 0.0117, 0.9984, 0.964], ["O", 0.9823, 0.9913, 0.6607], ["Zr", 0.1072, 0.7042, 0.8654], ["Zr", 0.6416, 0.1585, 0.9339], ["O", 0.6902, 0.3486, 0.9627], ["O", 0.6353, 0.725, 0.7757], ["Zr", 0.7494, 0.4689, 0.8218], ["Zr", 0.0085, 0.3118, 0.9318], ["O", 0.7053, 0.5686, 0.9047], ["O", 0.1379, 0.3204, 0.6593], ["N", 0.9194, 0.8866, 0.9056], ["N", 0.1753, 0.3246, 0.9589], ["O", 0.1018, 0.8735, 0.8472], ["O", 0.3195, 0.6929, 0.716], ["N", 0.3119, 0.0067, 0.7168], ["O", 0.9944, 0.8559, 0.7142], ["N", 0.4408, 0.3342, 0.7644], ["Zr", 0.5786, 0.054, 0.8087], ["Zr", 0.1582, 0.5705, 0.7455], ["O", 0.2957, 0.5412, 0.773], ["O", 0.4739, 0.8658, 0.7789], ["O", 0.0647, 0.36, 0.8373], ["O", 0.5094, 0.0142, 0.9636], ["O", 0.3376, 0.6823, 0.6585], ["Zr", 0.0905, 0.9188, 0.9338], ["N", 0.1573, 0.2211, 0.7863], ["O", 0.8357, 0.6717, 0.9607], ["N", 0.3683, 0.0687, 0.7946]]}, "definitions": "The barrier for holes is the channel's valence edge less the insulator's, and that for electrons is the insulator's conduction edge less the channel's. By our own rule, the glass's valence edge passes over one filled level for every 20 anions, which in oxides usually puts it 0.2 to 0.7 eV under the highest, and with nitrogen can put it further. Its conduction edge passes over up to as many empty levels that are spread over fewer than ten atoms.", "run_times": ["r²SCAN and HSE06 on the channel's crystal (8 atoms): 8 s on 16 vCPUs (Intel Xeon).", "melt, quench and vibrations of the glass with PET-MAD, 6 runs (101 atoms): 2,112 to 2,162 s each on 4 vCPUs (AMD EPYC).", "r²SCAN relaxation of the glass in the DFT code, 6 runs (101 atoms): 88 to 740 s each on 16 vCPUs (AMD EPYC).", "levels of the glass in the DFT code, once with HSE06 and twice with dielectric-dependent PBE0, 6 runs (101 atoms): 194 to 850 s each on 16 vCPUs (AMD EPYC, Intel Xeon).", "melt and quench of the insulator on the channel with PET-MAD, 10 runs (275 atoms): 688 to 2,676 s each on 16 vCPUs (AMD EPYC, Intel Xeon).", "r²SCAN relaxation of the stack in the DFT code, 10 runs (371 atoms): 179 to 554 s each on 16 vCPUs (AMD EPYC, Intel Xeon)."]}